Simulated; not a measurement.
{"formula": "Li4NiV3(PO4)4", "space_group": "Pm", "property": "Bader charges", "method": {"name": "r²SCAN+U (U = 2.4 eV on Ni and 1 eV on V), with Bader's analysis of the density", "program": "our DFT code", "known_error": "In our tests on over 100 crystals, our DFT code's and VASP's mean charges of an element differed by 0.01 e in the median, and by about 0.3 e at most, in perchlorates, where our DFT code's match a calculation with all the electrons."}, "notes": ["Sites are numbered by element in the order of the structure's list, and are given only where an element's atoms differ by 0.05 e or more.", "A Bader charge is not an oxidation state: in a salt it's usually smaller, and in an alloy it also counts how the atoms share the space.", "Our own script averages the atoms' charges, and gives any maximum of the density on a bond between two like atoms of a non-metal or metalloid to those atoms.", "The remaining notes are on the crystal's structure and ground state.", "In our tests on oxides, the gap in r²SCAN with a U missed measured ones by 0.5 eV on average, and was about as often too wide as too narrow.", "r²SCAN+U can choose the wrong magnetic order, or give one to a crystal that really has none."], "caution": "The crystal's structure or ground state is in some doubt; see the notes after the results.", "values": {"mean_charges_e": {"Li": 0.91, "Ni": 1.4, "V": 1.58, "P": 3.86, "O": -1.57}, "charges_of_unlike_sites_e": {"O1": -1.59, "O2": -1.57, "O3": -1.6, "O4": -1.57, "O5": -1.6, "O6": -1.6, "O7": -1.6, "O8": -1.59, "O9": -1.54, "O10": -1.57, "O11": -1.55, "O12": -1.57}, "mean_basin_volumes_Å3": {"Li": 3.0, "Ni": 9.4, "V": 10.6, "P": 2.8, "O": 13.9}}, "structure": {"cell": {"a": 4.693, "b": 5.969, "c": 10.26, "beta": 90.07}, "sites": [["Li", "2c", 0, 0.2494, 0], ["Li", "2c", 0.4984, 0.2503, 0.5067], ["Ni", "1a", 0.0187, 0, 0.7288], ["V", "1a", 0.4815, 0, 0.2313], ["V", "1b", 0.5187, 0.5, 0.7769], ["V", "1b", 0.9793, 0.5, 0.2785], ["P", "1a", 0.5885, 0, 0.9089], ["P", "1a", 0.9124, 0, 0.4179], ["P", "1b", 0.0842, 0.5, 0.5967], ["P", "1b", 0.4098, 0.5, 0.0939], ["O", "1a", 0.2365, 0, 0.412], ["O", "1a", 0.2638, 0, 0.9017], ["O", "1a", 0.7047, 0, 0.0493], ["O", "1a", 0.7932, 0, 0.5577], ["O", "1b", 0.2091, 0.5, 0.458], ["O", "1b", 0.2886, 0.5, 0.9546], ["O", "1b", 0.734, 0.5, 0.0985], ["O", "1b", 0.76, 0.5, 0.5986], ["O", "2c", 0.2195, 0.2935, 0.6676], ["O", "2c", 0.2719, 0.2949, 0.1641], ["O", "2c", 0.7298, 0.204, 0.8392], ["O", "2c", 0.7732, 0.2044, 0.3473]], "relaxed_in": "r²SCAN+U (U = 2.4 eV on Ni and 1 eV on V)", "starting_structure": "a calculated one from the Materials Project"}, "ground_state": {"method": "r²SCAN+U", "program": "our DFT code", "energy_above_hull_meV_per_atom": 32, "magnetic_order": "ferrimagnetic", "kind_of_order_is_decided_in_this_method": false}, "notes_on_the_results": {"notes": ["The remaining notes are on the crystal's structure and ground state.", "The lowest calculated mixture of competing phases rests on the fitted energy of Ni, with which that metal's compounds are usually off by 0.1 eV for each of its atoms, and seldom by over 0.3. Alloys and other metal-rich compounds of Ni are left out in r²SCAN+U, and one of them might lower the mixture.", "The magnetic order is undecided, since the lowest states are too close to rank with confidence."]}, "run_times": {"this_property": ["Our DFT code, r²SCAN+U single point with Bader charges (28 atoms, 140 k-points, spin-polarised): 75 s on 16 vCPUs (Intel Xeon)."]}}